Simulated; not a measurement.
{"formula": "Sc2NiCuC", "space_group": "P4/mmm", "property": "Bader charges", "method": {"name": "r²SCAN, with Bader's analysis of the density", "program": "our DFT code", "known_error": "In our tests on over 100 crystals, our DFT code's and VASP's mean charges of an element differed by 0.01 e in the median, and by about 0.3 e at most, in perchlorates, where our DFT code's match a calculation with all the electrons."}, "notes": ["A Bader charge is not an oxidation state: in a salt it's usually smaller, and in an alloy it also counts how the atoms share the space.", "Our own script averages the atoms' charges, and gives any maximum of the density on a bond between two like atoms of a non-metal or metalloid to those atoms.", "Electrons between the atoms, as in an electride, count as an atom's unless the density has a maximum there."], "structure": {"cell": {"a": 4.515, "c": 3.617}, "sites": [["Sc", "2e", 0, 0.5, 0.5], ["Ni", "1a", 0, 0, 0], ["Cu", "1c", 0.5, 0.5, 0], ["C", "1b", 0, 0, 0.5]], "relaxed_in": "r²SCAN", "starting_structure": "a calculated one from the Alexandria database"}, "values": {"mean_charges_e": {"Sc": 1.61, "Ni": -0.26, "Cu": -1.27, "C": -1.7}, "mean_basin_volumes_Å3": {"Sc": 11.0, "Ni": 15.8, "Cu": 23.4, "C": 12.6}}, "ground_state": {"method": "r²SCAN", "program": "our DFT code", "energy_above_hull_meV_per_atom": 106, "magnetic_order": "none"}, "run_times": {"this_property": ["Our DFT code, r²SCAN single point with Bader charges (5 atoms, 1,152 k-points): 15 s on 4 vCPUs (Intel Xeon)."]}}